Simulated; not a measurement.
{"formula": "KN3O4", "space_group": "P2_1/c", "property": "refractive index and optical absorption", "method": {"name": "r²SCAN by independent particles, moved to HSE06's gap, without excitons, local fields, phonons or spin–orbit coupling", "program": "dft", "known_error": "In our tests on 54 crystals with direct gaps over 1.2 eV, it missed the refractive index measured below the gap by 3% on average, while Abbe numbers were about a quarter too high, and absorption near the edge was often only half the measured."}, "notes": ["Local fields, which are strong in a molecule or a molecular ion, would lower the index most along its bonds, and can halve the birefringence.", "Coordinates of k are in the reciprocal axes of the conventional cell.", "The remaining notes are on the crystal's structure and ground state.", "The gap in r²SCAN is typically 20 to 30% too narrow, by our tests."], "values": {"refractive_index_at_long_wavelengths": 1.7, "electronic_permittivity": 2.88, "refractive_index_at_589_nm": 1.74, "refractive_index_at_589_nm_by_polarisation": {"along b": 1.54, "nearly perpendicular to the ab plane": 1.75, "at 8° from a": 1.92}, "birefringence_at_long_wavelengths": 0.337, "birefringence_at_589_nm": 0.384, "abbe_number": 20, "onset_of_direct_absorption_at_1_per_μm_eV": 4.53, "onset_above_band_gap_eV": 0.02, "onset_of_direct_absorption_at_10_per_μm_eV": 4.53, "direct_absorption_at_589_nm_per_μm": 0, "efficiency_of_an_ideal_solar_cell_0.5_μm_thick_by_direct_absorption_percent": 0.0}, "structure": {"cell": {"a": 6.629, "b": 9.067, "c": 9.146, "beta": 128.62}, "sites": [["K", "4e", 0.0239, 0.1544, 0.1664], ["N", "4e", 0.353, 0.1241, 0.5946], ["N", "4e", 0.3802, 0.0401, 0.7315], ["N", "4e", 0.4235, 0.6596, 0.8723], ["O", "4e", 0.1842, 0.0411, 0.7194], ["O", "4e", 0.2081, 0.6603, 0.7162], ["O", "4e", 0.4294, 0.036, 0.1559], ["O", "4e", 0.455, 0.7018, 0.0145]], "relaxed_in": "r²SCAN", "starting_structure": "a measured one from the Crystallography Open Database"}, "ground_state": {"method": "r²SCAN", "program": "dft", "energy_above_hull_meV_per_atom": 251, "magnetic_order": "none"}, "notes_on_the_results": {"notes": ["Every transition is moved up by 1.16 eV, which makes the least direct gap 4.53 eV, as in HSE06. The band gap in HSE06 is 4.51 eV, and without phonons nothing is absorbed between the two.", "The transition across r²SCAN's least direct gap, at a point near k = (0.06, 0.06, −0.39), is weak: its Kane energy 2|p|²/m is 0.52 eV, as a mean over polarisations. Several states lie at each end, and the Kane energy is summed over those at one end. The first transition at that point whose mean Kane energy is 1 eV or more lies 1.44 eV higher. But absorption is strong just above that gap, so the transition across the least direct gap doesn't describe the edge.", "The polarisations' onsets lie close together: their spread, from where one reaches 1 per μm to where all do, is 0.02 eV.", "Up to 12 eV, the mean ε₂, smoothed by 0.1 eV, has 6 peaks, of which the lowest in energy and the most prominent are 4.5 at 4.7 eV, 3.2 at 5.3 eV, 3.9 at 6.1 eV and 1.8 at 7.8 eV.", "The onsets share the error of HSE06's gap. In our tests on crystals other than halides to which it gave 4 to 6 eV, HSE06 missed 14 measured band gaps by 0.4 eV on average, nearly always too narrow, and 28 edges of absorption by as much, either way."]}, "run_times": {"this_property": ["HSE06 single point with band energies (32 atoms, 12 k-points, bands at 8 k-points): 17 s on 16 vCPUs (Intel Xeon 6975P-C).", "r²SCAN single point with independent-particle optics (32 atoms, 45 k-points, 189 bands, k·p interpolation between the k-points): 30 s on 16 vCPUs (AMD EPYC).", "r²SCAN single point with independent-particle optics (32 atoms, 45 k-points, 1 k-point for the optics, 50 empty bands): 14 s on 16 vCPUs (AMD EPYC).", "Together these used 16 vCPU-minutes."]}}